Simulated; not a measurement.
{"material": "amorphous Ta₀.₈Hf₀.₂O₂.₀₆N₀.₂₃ on 4H-SiC", "family": "amorphous insulators on GaN and silicon carbide", "design": {"channel": "4H-SiC", "host": "Ta", "guest": "Hf", "share": 0.2, "nitrogen": 0.1}, "what": "one periodic stack of amorphous Ta₀.₈Hf₀.₂O₂.₀₆N₀.₂₃ and 4H-SiC(0001), with two interfaces", "formula": "Hf6Ta24C120H24N8O72Si120", "method": "Quenched from the melt with the learned potential PET-MAD, and partly relaxed in r²SCAN with the channel's inner planes held. The barriers use this stack's line-up, HSE06 edges for the channel, and dielectric-dependent PBE0 edges for the vibrating glass. The channel is two mirrored halves, whose backs are capped with hydrogen and face each other across a gap.", "check_against_measurements": {"summary": "Barriers for holes were compared with 18 photoemission values from three groups, mostly of simple oxides on GaN. A change of insulator within one group's values was 0.63 eV off, against 1.03 eV for predicting no change, but among the metal oxides alone it was hardly better than predicting no change. Barriers for electrons failed the same check (1.6 eV off, no better than no change), and oxynitrides, the interface's own dipole and the other properties are unchecked.", "properties": {"barrier for holes": {"bar": "missed, with an error in a change of 0.63 eV, where 0.5 was allowed and predicting no change gives 1.03", "least_change_taken_as_resolved": "0.65 eV"}}, "failed": {"barrier for electrons": "an error in a change of 1.63 eV, against a bar of 0.50 and 1.60 for predicting no change"}}, "known_limit": "Against 12 measured cases on GaN and SiC, ten of this method's conduction edges were within about 0.8 eV, as often high as low. MgO's was about 3 eV too low, and that of an oxide of Al and Ti 1.5 eV too high. So a change in the barrier for electrons between insulators was no better than predicting none.", "caveats": ["By our own rule, a cell is partly crystallised if its cations' strongest Bragg peak is over half a perfect crystal's. Glassy ones have 0.15 to 0.4 of it, and some lie between.", "The hybrid's gaps of these glasses can miss those of real films by about 2 eV either way. Silica's is 9.9 eV against a measured 8.9 (Afanas'ev and Stesmans, 2000), and MgO's barriers on GaN are 2.3 eV for holes and 0.1 for electrons, against a measured 1.2 and 2.8 (Supardan and colleagues, 2019)."], "quench_ps": 13.8, "partly_crystallised": false, "strongest_bragg_peak_of_the_cations": 0.291, "barriers_ev": {"electrons": 0.665, "holes": 1.257}, "r2scan_gap_at_one_k_point_ev": 2.679, "largest_force_left_ev_angstrom": 0.107, "structure_from_learned_potential": {"lattice_angstrom": [[9.228, 5.328, 0.0], [-9.228, 5.328, 0.0], [0.0, 0.0, 45.957]], "sites_fractional": [["Si", 0.994, 0.5033, 0.5977], ["Si", 0.1626, 0.8364, 0.5968], ["Si", 0.9949, 0.005, 0.5973], ["Si", 0.164, 0.3342, 0.5972], ["Si", 0.3322, 0.6685, 0.5943], ["Si", 0.3292, 0.172, 0.5966], ["Si", 0.4927, 0.5003, 0.5956], ["Si", 0.6643, 0.831, 0.5961], ["Si", 0.4962, 0.9997, 0.5954], ["Si", 0.6594, 0.33, 0.5966], ["Si", 0.8223, 0.6636, 0.5974], ["Si", 0.8294, 0.1677, 0.5958], ["C", 0.1623, 0.6685, 0.5832], ["C", 0.3295, 0.0025, 0.5831], ["C", 0.1619, 0.168, 0.5825], ["C", 0.3271, 0.4993, 0.5822], ["C", 0.4992, 0.835, 0.5819], ["C", 0.4971, 0.3352, 0.5825], ["C", 0.6607, 0.6646, 0.5817], ["C", 0.8289, 0.0007, 0.5825], ["C", 0.6627, 0.1661, 0.5826], ["C", 0.8275, 0.4991, 0.5836], ["C", 0.9939, 0.8339, 0.5849], ["C", 0.9978, 0.337, 0.5837], ["Si", 0.1654, 0.6667, 0.5417], ["Si", 0.3324, 0.0005, 0.5417], ["Si", 0.1657, 0.1669, 0.5417], ["Si", 0.332, 0.4994, 0.5413], ["Si", 0.5004, 0.8338, 0.5412], ["Si", 0.4998, 0.3339, 0.5415], ["Si", 0.6657, 0.666, 0.5413], ["Si", 0.8327, 0.0, 0.5416], ["Si", 0.666, 0.1664, 0.5414], ["Si", 0.8321, 0.4997, 0.542], ["Si", 0.9988, 0.8336, 0.5424], ["Si", 0.0001, 0.3344, 0.542], ["C", 0.1667, 0.5, 0.5279], ["C", 0.3333, 0.8333, 0.5279], ["C", 0.1667, 1.0, 0.5279], ["C", 0.3333, 0.3333, 0.5279], ["C", 0.5, 0.6667, 0.5279], ["C", 0.5, 0.1667, 0.5279], ["C", 0.6667, 0.5, 0.5279], ["C", 0.8333, 0.8333, 0.5279], ["C", 0.6667, 1.0, 0.5279], ["C", 0.8333, 0.3333, 0.5279], ["C", 0.0, 0.6667, 0.5279], ["C", 0.0, 0.1667, 0.5279], ["Si", 0.1667, 0.5, 0.4867], ["Si", 0.3333, 0.8333, 0.4867], ["Si", 0.1667, 1.0, 0.4867], ["Si", 0.3333, 0.3333, 0.4867], ["Si", 0.5, 0.6667, 0.4867], ["Si", 0.5, 0.1667, 0.4867], ["Si", 0.6667, 0.5, 0.4867], ["Si", 0.8333, 0.8333, 0.4867], ["Si", 0.6667, 1.0, 0.4867], ["Si", 0.8333, 0.3333, 0.4867], ["Si", 0.0, 0.6667, 0.4867], ["Si", 0.0, 0.1667, 0.4867], ["C", 0.1667, 0.6667, 0.473], ["C", 0.3333, 0.0, 0.473], ["C", 0.1667, 0.1667, 0.473], ["C", 0.3333, 0.5, 0.473], ["C", 0.5, 0.8333, 0.473], ["C", 0.5, 0.3333, 0.473], ["C", 0.6667, 0.6667, 0.473], ["C", 0.8333, 0.0, 0.473], ["C", 0.6667, 0.1667, 0.473], ["C", 0.8333, 0.5, 0.473], ["C", 0.0, 0.8333, 0.473], ["C", 0.0, 0.3333, 0.473], ["Si", 0.1667, 0.6667, 0.4319], ["Si", 0.3333, 0.0, 0.4319], ["Si", 0.1667, 0.1667, 0.4319], ["Si", 0.3333, 0.5, 0.4319], ["Si", 0.5, 0.8333, 0.4319], ["Si", 0.5, 0.3333, 0.4319], ["Si", 0.6667, 0.6667, 0.4319], ["Si", 0.8333, 0.0, 0.4319], ["Si", 0.6667, 0.1667, 0.4319], ["Si", 0.8333, 0.5, 0.4319], ["Si", 0.0, 0.8333, 0.4319], ["Si", 0.0, 0.3333, 0.4319], ["C", 1.0, 0.5, 0.4184], ["C", 0.1667, 0.8333, 0.4184], ["C", 0.0, 0.0, 0.4184], ["C", 0.1667, 0.3333, 0.4184], ["C", 0.3333, 0.6667, 0.4184], ["C", 0.3333, 0.1667, 0.4184], ["C", 0.5, 0.5, 0.4184], ["C", 0.6667, 0.8333, 0.4184], ["C", 0.5, 1.0, 0.4184], ["C", 0.6667, 0.3333, 0.4184], ["C", 0.8333, 0.6667, 0.4184], ["C", 0.8333, 0.1667, 0.4184], ["Si", 1.0, 0.5, 0.3772], ["Si", 0.1667, 0.8333, 0.3772], ["Si", 0.0, 0.0, 0.3772], ["Si", 0.1667, 0.3333, 0.3772], ["Si", 0.3333, 0.6667, 0.3772], ["Si", 0.3333, 0.1667, 0.3772], ["Si", 0.5, 0.5, 0.3772], ["Si", 0.6667, 0.8333, 0.3772], ["Si", 0.5, 1.0, 0.3772], ["Si", 0.6667, 0.3333, 0.3772], ["Si", 0.8333, 0.6667, 0.3772], ["Si", 0.8333, 0.1667, 0.3772], ["C", 0.1667, 0.6667, 0.3634], ["C", 0.3333, 0.0, 0.3634], ["C", 0.1667, 0.1667, 0.3634], ["C", 0.3333, 0.5, 0.3634], ["C", 0.5, 0.8333, 0.3634], ["C", 0.5, 0.3333, 0.3634], ["C", 0.6667, 0.6667, 0.3634], ["C", 0.8333, 0.0, 0.3634], ["C", 0.6667, 0.1667, 0.3634], ["C", 0.8333, 0.5, 0.3634], ["C", 0.0, 0.8333, 0.3634], ["C", 0.0, 0.3333, 0.3634], ["H", 0.1667, 0.6667, 0.3401], ["H", 0.3333, 0.0, 0.3401], ["H", 0.1667, 0.1667, 0.3401], ["H", 0.3333, 0.5, 0.3401], ["H", 0.5, 0.8333, 0.3401], ["H", 0.5, 0.3333, 0.3401], ["H", 0.6667, 0.6667, 0.3401], ["H", 0.8333, 0.0, 0.3401], ["H", 0.6667, 0.1667, 0.3401], ["H", 0.8333, 0.5, 0.3401], ["H", 0.0, 0.8333, 0.3401], ["H", 0.0, 0.3333, 0.3401], ["Si", 0.0013, 0.499, 0.9996], ["Si", 0.1741, 0.8378, 0.9996], ["Si", 0.0066, 0.0036, 0.0013], ["Si", 0.1658, 0.334, 0.9995], ["Si", 0.3377, 0.6706, 0.9994], ["Si", 0.3363, 0.1734, 0.0001], ["Si", 0.506, 0.5062, 0.9998], ["Si", 0.6724, 0.839, 0.0016], ["Si", 0.5042, 0.0072, 0.0016], ["Si", 0.6653, 0.3358, 0.9994], ["Si", 0.8398, 0.671, 0.001], ["Si", 0.836, 0.1677, 0.0007], ["C", 0.169, 0.6681, 0.0127], ["C", 0.336, 0.0058, 0.0138], ["C", 0.1706, 0.171, 0.0143], ["C", 0.3356, 0.5029, 0.0123], ["C", 0.5024, 0.8371, 0.0139], ["C", 0.5014, 0.3375, 0.0138], ["C", 0.6712, 0.6706, 0.0144], ["C", 0.839, 0.0038, 0.0145], ["C", 0.6708, 0.1718, 0.0137], ["C", 0.835, 0.5009, 0.013], ["C", 0.0069, 0.8366, 0.0137], ["C", 0.0012, 0.3345, 0.0141], ["Si", 0.1669, 0.6667, 0.0544], ["Si", 0.3333, 0.0011, 0.0549], ["Si", 0.1675, 0.1677, 0.055], ["Si", 0.3336, 0.5005, 0.0542], ["Si", 0.5, 0.8336, 0.055], ["Si", 0.5, 0.334, 0.0548], ["Si", 0.6672, 0.667, 0.0551], ["Si", 0.8345, 0.0009, 0.0553], ["Si", 0.6676, 0.1679, 0.0549], ["Si", 0.8334, 0.4997, 0.0545], ["Si", 0.0015, 0.8339, 0.0549], ["Si", 0.0002, 0.3335, 0.0549], ["C", 0.1667, 0.5, 0.0684], ["C", 0.3333, 0.8333, 0.0684], ["C", 0.1667, 1.0, 0.0684], ["C", 0.3333, 0.3333, 0.0684], ["C", 0.5, 0.6667, 0.0684], ["C", 0.5, 0.1667, 0.0684], ["C", 0.6667, 0.5, 0.0684], ["C", 0.8333, 0.8333, 0.0684], ["C", 0.6667, 1.0, 0.0684], ["C", 0.8333, 0.3333, 0.0684], ["C", 0.0, 0.6667, 0.0684], ["C", 0.0, 0.1667, 0.0684], ["Si", 0.1667, 0.5, 0.1096], ["Si", 0.3333, 0.8333, 0.1096], ["Si", 0.1667, 1.0, 0.1096], ["Si", 0.3333, 0.3333, 0.1096], ["Si", 0.5, 0.6667, 0.1096], ["Si", 0.5, 0.1667, 0.1096], ["Si", 0.6667, 0.5, 0.1096], ["Si", 0.8333, 0.8333, 0.1096], ["Si", 0.6667, 1.0, 0.1096], ["Si", 0.8333, 0.3333, 0.1096], ["Si", 0.0, 0.6667, 0.1096], ["Si", 0.0, 0.1667, 0.1096], ["C", 0.1667, 0.6667, 0.1233], ["C", 0.3333, 0.0, 0.1233], ["C", 0.1667, 0.1667, 0.1233], ["C", 0.3333, 0.5, 0.1233], ["C", 0.5, 0.8333, 0.1233], ["C", 0.5, 0.3333, 0.1233], ["C", 0.6667, 0.6667, 0.1233], ["C", 0.8333, 0.0, 0.1233], ["C", 0.6667, 0.1667, 0.1233], ["C", 0.8333, 0.5, 0.1233], ["C", 0.0, 0.8333, 0.1233], ["C", 0.0, 0.3333, 0.1233], ["Si", 0.1667, 0.6667, 0.1644], ["Si", 0.3333, 0.0, 0.1644], ["Si", 0.1667, 0.1667, 0.1644], ["Si", 0.3333, 0.5, 0.1644], ["Si", 0.5, 0.8333, 0.1644], ["Si", 0.5, 0.3333, 0.1644], ["Si", 0.6667, 0.6667, 0.1644], ["Si", 0.8333, 0.0, 0.1644], ["Si", 0.6667, 0.1667, 0.1644], ["Si", 0.8333, 0.5, 0.1644], ["Si", 0.0, 0.8333, 0.1644], ["Si", 0.0, 0.3333, 0.1644], ["C", 1.0, 0.5, 0.1779], ["C", 0.1667, 0.8333, 0.1779], ["C", 0.0, 0.0, 0.1779], ["C", 0.1667, 0.3333, 0.1779], ["C", 0.3333, 0.6667, 0.1779], ["C", 0.3333, 0.1667, 0.1779], ["C", 0.5, 0.5, 0.1779], ["C", 0.6667, 0.8333, 0.1779], ["C", 0.5, 1.0, 0.1779], ["C", 0.6667, 0.3333, 0.1779], ["C", 0.8333, 0.6667, 0.1779], ["C", 0.8333, 0.1667, 0.1779], ["Si", 1.0, 0.5, 0.2191], ["Si", 0.1667, 0.8333, 0.2191], ["Si", 0.0, 0.0, 0.2191], ["Si", 0.1667, 0.3333, 0.2191], ["Si", 0.3333, 0.6667, 0.2191], ["Si", 0.3333, 0.1667, 0.2191], ["Si", 0.5, 0.5, 0.2191], ["Si", 0.6667, 0.8333, 0.2191], ["Si", 0.5, 1.0, 0.2191], ["Si", 0.6667, 0.3333, 0.2191], ["Si", 0.8333, 0.6667, 0.2191], ["Si", 0.8333, 0.1667, 0.2191], ["C", 0.1667, 0.6667, 0.2329], ["C", 0.3333, 0.0, 0.2329], ["C", 0.1667, 0.1667, 0.2329], ["C", 0.3333, 0.5, 0.2329], ["C", 0.5, 0.8333, 0.2329], ["C", 0.5, 0.3333, 0.2329], ["C", 0.6667, 0.6667, 0.2329], ["C", 0.8333, 0.0, 0.2329], ["C", 0.6667, 0.1667, 0.2329], ["C", 0.8333, 0.5, 0.2329], ["C", 0.0, 0.8333, 0.2329], ["C", 0.0, 0.3333, 0.2329], ["H", 0.1667, 0.6667, 0.2562], ["H", 0.3333, 0.0, 0.2562], ["H", 0.1667, 0.1667, 0.2562], ["H", 0.3333, 0.5, 0.2562], ["H", 0.5, 0.8333, 0.2562], ["H", 0.5, 0.3333, 0.2562], ["H", 0.6667, 0.6667, 0.2562], ["H", 0.8333, 0.0, 0.2562], ["H", 0.6667, 0.1667, 0.2562], ["H", 0.8333, 0.5, 0.2562], ["H", 0.0, 0.8333, 0.2562], ["H", 0.0, 0.3333, 0.2562], ["O", 0.9175, 0.1497, 0.8066], ["Ta", 0.5211, 0.3341, 0.9326], ["O", 0.3436, 0.6853, 0.6299], ["O", 0.3191, 0.8562, 0.9045], ["N", 0.6878, 0.8495, 0.9648], ["O", 0.6318, 0.1272, 0.6871], ["O", 0.1385, 0.481, 0.7962], ["O", 0.4105, 0.2113, 0.6845], ["O", 0.0281, 0.0119, 0.9657], ["O", 0.7778, 0.662, 0.8251], ["N", 0.6497, 0.0996, 0.8076], ["Ta", 0.3141, 0.463, 0.8849], ["O", 0.3409, 0.8216, 0.8476], ["Ta", 0.338, 0.6334, 0.7021], ["N", 0.6245, 0.065, 0.8682], ["N", 0.8895, 0.2712, 0.8533], ["Ta", 0.3379, 0.2337, 0.8131], ["O", 0.5314, 0.2719, 0.8326], ["O", 0.7076, 0.703, 0.751], ["O", 0.1956, 0.6369, 0.6755], ["N", 0.1457, 0.318, 0.9625], ["O", 0.2008, 0.2772, 0.7966], ["Ta", 0.6179, 0.4839, 0.8427], ["O", 0.0895, 0.6934, 0.8172], ["O", 0.4205, 0.5492, 0.7656], ["O", 0.9921, 0.6545, 0.7024], ["O", 0.5068, 0.5006, 0.8713], ["Ta", 0.791, 0.1094, 0.7717], ["O", 0.405, 0.8739, 0.6893], ["O", 0.2442, 0.5337, 0.8479], ["Hf", 0.8889, 0.739, 0.7249], ["O", 0.499, 0.0131, 0.966], ["O", 0.7824, 0.4259, 0.8035], ["O", 0.8333, 0.2913, 0.9149], ["O", 0.5462, 0.2255, 0.9063], ["O", 0.989, 0.0303, 0.6324], ["O", 0.1997, 0.5345, 0.733], ["O", 0.3459, 0.6894, 0.9631], ["O", 0.0, 0.4801, 0.964], ["O", 0.3331, 0.1969, 0.6312], ["Hf", 0.1035, 0.0693, 0.8663], ["O", 0.7946, 0.6512, 0.6326], ["N", 0.2019, 0.2826, 0.8592], ["O", 0.9824, 0.5164, 0.6336], ["O", 0.6088, 0.833, 0.8516], ["Hf", 0.6283, 0.946, 0.701], ["O", 0.5738, 0.4594, 0.6729], ["O", 0.668, 0.8128, 0.6311], ["O", 0.3375, 0.3384, 0.9171], ["O", 0.7087, 0.9044, 0.7959], ["Ta", 0.328, 0.8257, 0.6518], ["Ta", 0.9783, 0.5102, 0.6751], ["O", 0.4125, 0.7515, 0.7935], ["Ta", 0.6035, 0.2739, 0.6722], ["Ta", 0.263, 0.6736, 0.8189], ["O", 0.1505, 0.4459, 0.9084], ["Ta", 0.3505, 0.3359, 0.6636], ["O", 0.6558, 0.5104, 0.9171], ["O", 0.4187, 0.6653, 0.8943], ["O", 0.9952, 0.3455, 0.6804], ["O", 0.9759, 0.1483, 0.9214], ["Ta", 0.0097, 0.3474, 0.9367], ["O", 0.5474, 0.7458, 0.6805], ["O", 0.7945, 0.8574, 0.9142], ["Hf", 0.7055, 0.683, 0.9409], ["O", 0.1646, 0.328, 0.6335], ["O", 0.9053, 0.0118, 0.8556], ["O", 0.6463, 0.3059, 0.632], ["O", 0.2193, 0.0578, 0.8337], ["O", 0.8335, 0.159, 0.9647], ["N", 0.712, 0.9654, 0.7423], ["O", 0.8583, 0.0543, 0.6886], ["O", 0.8499, 0.6804, 0.9656], ["O", 0.4134, 0.176, 0.7823], ["Ta", 0.6157, 0.236, 0.7923], ["O", 0.0133, 0.9448, 0.7317], ["O", 0.4752, 0.5037, 0.6311], ["O", 0.2056, 0.8457, 0.9639], ["O", 0.5731, 0.9305, 0.9199], ["O", 0.1438, 0.1899, 0.6813], ["Ta", 0.5884, 0.7687, 0.7651], ["O", 0.6402, 0.3289, 0.9644], ["Ta", 0.7614, 0.9899, 0.9346], ["Ta", 0.9035, 0.624, 0.8023], ["O", 0.1527, 0.0461, 0.9071], ["O", 0.2277, 0.276, 0.7382], ["O", 0.9342, 0.6745, 0.7647], ["O", 0.4695, 0.446, 0.8149], ["O", 0.4819, 0.9843, 0.6315], ["Ta", 0.3653, 0.8542, 0.9426], ["O", 0.4727, 0.7705, 0.7318], ["O", 0.3325, 0.1863, 0.9633], ["O", 0.9747, 0.2289, 0.7519], ["O", 0.1758, 0.8397, 0.6334], ["N", 0.3419, 0.4724, 0.6891], ["Ta", 0.7469, 0.2693, 0.8777], ["O", 0.7436, 0.4411, 0.8653], ["O", 0.7109, 0.2332, 0.7578], ["O", 0.8399, 0.1759, 0.6314], ["Hf", 0.0374, 0.1303, 0.7212], ["Ta", 0.4812, 0.8606, 0.8768], ["Ta", 0.2279, 0.4196, 0.7614], ["O", 0.7876, 0.7409, 0.6884], ["Ta", 0.7487, 0.0299, 0.8378], ["O", 0.7809, 0.4157, 0.6875], ["Ta", 0.1565, 0.1593, 0.9389], ["Ta", 0.981, 0.1737, 0.6572], ["O", 0.5259, 0.5187, 0.9644], ["Ta", 0.6535, 0.6607, 0.6589], ["Hf", 0.0743, 0.3229, 0.8292]]}, "structure_after_r2scan": {"lattice_angstrom": [[9.228, 5.328, 0.0], [-9.228, 5.328, 0.0], [0.0, 0.0, 45.957]], "sites_fractional": [["Si", 0.9946, 0.5007, 0.5976], ["Si", 0.1634, 0.8342, 0.5968], ["Si", 0.9954, 0.0021, 0.5967], ["Si", 0.1632, 0.3314, 0.5968], ["Si", 0.3325, 0.6668, 0.5942], ["Si", 0.3297, 0.1701, 0.5961], ["Si", 0.4935, 0.4984, 0.5955], ["Si", 0.6647, 0.8284, 0.5963], ["Si", 0.4963, 0.9975, 0.5953], ["Si", 0.6603, 0.328, 0.5962], ["Si", 0.8231, 0.6616, 0.5971], ["Si", 0.83, 0.1653, 0.5956], ["C", 0.1626, 0.6664, 0.5832], ["C", 0.3299, 0.0009, 0.5831], ["C", 0.1623, 0.1657, 0.5822], ["C", 0.3275, 0.4977, 0.5823], ["C", 0.4998, 0.8331, 0.582], ["C", 0.498, 0.3336, 0.5824], ["C", 0.6612, 0.6628, 0.5816], ["C", 0.829, 0.9983, 0.5824], ["C", 0.6631, 0.1639, 0.5826], ["C", 0.8283, 0.4973, 0.5835], ["C", 0.9947, 0.8318, 0.5847], ["C", 0.9976, 0.3349, 0.5835], ["Si", 0.1654, 0.6663, 0.5417], ["Si", 0.3325, 0.0002, 0.5418], ["Si", 0.1657, 0.1665, 0.5416], ["Si", 0.332, 0.4991, 0.5413], ["Si", 0.5007, 0.8336, 0.5413], ["Si", 0.5001, 0.3337, 0.5415], ["Si", 0.6657, 0.6657, 0.5413], ["Si", 0.8325, 0.9995, 0.5416], ["Si", 0.666, 0.1659, 0.5415], ["Si", 0.8322, 0.4993, 0.542], ["Si", 0.999, 0.8332, 0.5423], ["Si", 0.0, 0.334, 0.542], ["C", 0.1667, 0.5, 0.5279], ["C", 0.3333, 0.8333, 0.5279], ["C", 0.1667, 1.0, 0.5279], ["C", 0.3333, 0.3333, 0.5279], ["C", 0.5, 0.6667, 0.5279], ["C", 0.5, 0.1667, 0.5279], ["C", 0.6667, 0.5, 0.5279], ["C", 0.8333, 0.8333, 0.5279], ["C", 0.6667, 1.0, 0.5279], ["C", 0.8333, 0.3333, 0.5279], ["C", 0.0, 0.6667, 0.5279], ["C", 0.0, 0.1667, 0.5279], ["Si", 0.1667, 0.5, 0.4867], ["Si", 0.3333, 0.8333, 0.4867], ["Si", 0.1667, 1.0, 0.4867], ["Si", 0.3333, 0.3333, 0.4867], ["Si", 0.5, 0.6667, 0.4867], ["Si", 0.5, 0.1667, 0.4867], ["Si", 0.6667, 0.5, 0.4867], ["Si", 0.8333, 0.8333, 0.4867], ["Si", 0.6667, 1.0, 0.4867], ["Si", 0.8333, 0.3333, 0.4867], ["Si", 0.0, 0.6667, 0.4867], ["Si", 0.0, 0.1667, 0.4867], ["C", 0.1667, 0.6667, 0.473], ["C", 0.3333, 0.0, 0.473], ["C", 0.1667, 0.1667, 0.473], ["C", 0.3333, 0.5, 0.473], ["C", 0.5, 0.8333, 0.473], ["C", 0.5, 0.3333, 0.473], ["C", 0.6667, 0.6667, 0.473], ["C", 0.8333, 0.0, 0.473], ["C", 0.6667, 0.1667, 0.473], ["C", 0.8333, 0.5, 0.473], ["C", 0.0, 0.8333, 0.473], ["C", 0.0, 0.3333, 0.473], ["Si", 0.1667, 0.6667, 0.4319], ["Si", 0.3333, 0.0, 0.4319], ["Si", 0.1667, 0.1667, 0.4319], ["Si", 0.3333, 0.5, 0.4319], ["Si", 0.5, 0.8333, 0.4319], ["Si", 0.5, 0.3333, 0.4319], ["Si", 0.6667, 0.6667, 0.4319], ["Si", 0.8333, 0.0, 0.4319], ["Si", 0.6667, 0.1667, 0.4319], ["Si", 0.8333, 0.5, 0.4319], ["Si", 0.0, 0.8333, 0.4319], ["Si", 0.0, 0.3333, 0.4319], ["C", 1.0, 0.5, 0.4184], ["C", 0.1667, 0.8333, 0.4184], ["C", 0.0, 0.0, 0.4184], ["C", 0.1667, 0.3333, 0.4184], ["C", 0.3333, 0.6667, 0.4184], ["C", 0.3333, 0.1667, 0.4184], ["C", 0.5, 0.5, 0.4184], ["C", 0.6667, 0.8333, 0.4184], ["C", 0.5, 1.0, 0.4184], ["C", 0.6667, 0.3333, 0.4184], ["C", 0.8333, 0.6667, 0.4184], ["C", 0.8333, 0.1667, 0.4184], ["Si", 1.0, 0.5, 0.3772], ["Si", 0.1667, 0.8333, 0.3772], ["Si", 0.0, 0.0, 0.3772], ["Si", 0.1667, 0.3333, 0.3772], ["Si", 0.3333, 0.6667, 0.3772], ["Si", 0.3333, 0.1667, 0.3772], ["Si", 0.5, 0.5, 0.3772], ["Si", 0.6667, 0.8333, 0.3772], ["Si", 0.5, 1.0, 0.3772], ["Si", 0.6667, 0.3333, 0.3772], ["Si", 0.8333, 0.6667, 0.3772], ["Si", 0.8333, 0.1667, 0.3772], ["C", 0.1667, 0.6667, 0.3634], ["C", 0.3333, 0.0, 0.3634], ["C", 0.1667, 0.1667, 0.3634], ["C", 0.3333, 0.5, 0.3634], ["C", 0.5, 0.8333, 0.3634], ["C", 0.5, 0.3333, 0.3634], ["C", 0.6667, 0.6667, 0.3634], ["C", 0.8333, 0.0, 0.3634], ["C", 0.6667, 0.1667, 0.3634], ["C", 0.8333, 0.5, 0.3634], ["C", 0.0, 0.8333, 0.3634], ["C", 0.0, 0.3333, 0.3634], ["H", 0.1667, 0.6667, 0.3401], ["H", 0.3333, 0.0, 0.3401], ["H", 0.1667, 0.1667, 0.3401], ["H", 0.3333, 0.5, 0.3401], ["H", 0.5, 0.8333, 0.3401], ["H", 0.5, 0.3333, 0.3401], ["H", 0.6667, 0.6667, 0.3401], ["H", 0.8333, 0.0, 0.3401], ["H", 0.6667, 0.1667, 0.3401], ["H", 0.8333, 0.5, 0.3401], ["H", 0.0, 0.8333, 0.3401], ["H", 0.0, 0.3333, 0.3401], ["Si", 0.0016, 0.4964, 0.9991], ["Si", 0.1735, 0.835, 0.9994], ["Si", 0.007, 0.0003, 0.0015], ["Si", 0.1667, 0.3312, 0.9992], ["Si", 0.3377, 0.6683, 0.9996], ["Si", 0.3373, 0.1707, 0.0003], ["Si", 0.506, 0.504, 0.9995], ["Si", 0.6725, 0.8369, 0.0011], ["Si", 0.5039, 0.0041, 0.0012], ["Si", 0.6662, 0.3335, 0.9995], ["Si", 0.839, 0.6687, 0.0004], ["Si", 0.8367, 0.1654, 0.0007], ["C", 0.1686, 0.6655, 0.0126], ["C", 0.3362, 0.0032, 0.0137], ["C", 0.1711, 0.1686, 0.0143], ["C", 0.3359, 0.5006, 0.0122], ["C", 0.5028, 0.8351, 0.0138], ["C", 0.5022, 0.3358, 0.0137], ["C", 0.6711, 0.6687, 0.0141], ["C", 0.8395, 0.0017, 0.0144], ["C", 0.6708, 0.1691, 0.0135], ["C", 0.8359, 0.4994, 0.0126], ["C", 0.0062, 0.8333, 0.0136], ["C", 0.002, 0.3328, 0.0139], ["Si", 0.1666, 0.6662, 0.0543], ["Si", 0.3333, 0.0006, 0.0548], ["Si", 0.1676, 0.1673, 0.055], ["Si", 0.3336, 0.4999, 0.0542], ["Si", 0.5002, 0.8333, 0.0548], ["Si", 0.5001, 0.3338, 0.0547], ["Si", 0.6672, 0.6668, 0.0548], ["Si", 0.8345, 0.0004, 0.0551], ["Si", 0.6675, 0.1673, 0.0547], ["Si", 0.8336, 0.4995, 0.0543], ["Si", 0.0013, 0.8331, 0.0548], ["Si", 0.0003, 0.3332, 0.0547], ["C", 0.1667, 0.5, 0.0684], ["C", 0.3333, 0.8333, 0.0684], ["C", 0.1667, 1.0, 0.0684], ["C", 0.3333, 0.3333, 0.0684], ["C", 0.5, 0.6667, 0.0684], ["C", 0.5, 0.1667, 0.0684], ["C", 0.6667, 0.5, 0.0684], ["C", 0.8333, 0.8333, 0.0684], ["C", 0.6667, 1.0, 0.0684], ["C", 0.8333, 0.3333, 0.0684], ["C", 0.0, 0.6667, 0.0684], ["C", 0.0, 0.1667, 0.0684], ["Si", 0.1667, 0.5, 0.1096], ["Si", 0.3333, 0.8333, 0.1096], ["Si", 0.1667, 1.0, 0.1096], ["Si", 0.3333, 0.3333, 0.1096], ["Si", 0.5, 0.6667, 0.1096], ["Si", 0.5, 0.1667, 0.1096], ["Si", 0.6667, 0.5, 0.1096], ["Si", 0.8333, 0.8333, 0.1096], ["Si", 0.6667, 1.0, 0.1096], ["Si", 0.8333, 0.3333, 0.1096], ["Si", 0.0, 0.6667, 0.1096], ["Si", 0.0, 0.1667, 0.1096], ["C", 0.1667, 0.6667, 0.1233], ["C", 0.3333, 0.0, 0.1233], ["C", 0.1667, 0.1667, 0.1233], ["C", 0.3333, 0.5, 0.1233], ["C", 0.5, 0.8333, 0.1233], ["C", 0.5, 0.3333, 0.1233], ["C", 0.6667, 0.6667, 0.1233], ["C", 0.8333, 0.0, 0.1233], ["C", 0.6667, 0.1667, 0.1233], ["C", 0.8333, 0.5, 0.1233], ["C", 0.0, 0.8333, 0.1233], ["C", 0.0, 0.3333, 0.1233], ["Si", 0.1667, 0.6667, 0.1644], ["Si", 0.3333, 0.0, 0.1644], ["Si", 0.1667, 0.1667, 0.1644], ["Si", 0.3333, 0.5, 0.1644], ["Si", 0.5, 0.8333, 0.1644], ["Si", 0.5, 0.3333, 0.1644], ["Si", 0.6667, 0.6667, 0.1644], ["Si", 0.8333, 0.0, 0.1644], ["Si", 0.6667, 0.1667, 0.1644], ["Si", 0.8333, 0.5, 0.1644], ["Si", 0.0, 0.8333, 0.1644], ["Si", 0.0, 0.3333, 0.1644], ["C", 1.0, 0.5, 0.1779], ["C", 0.1667, 0.8333, 0.1779], ["C", 0.0, 0.0, 0.1779], ["C", 0.1667, 0.3333, 0.1779], ["C", 0.3333, 0.6667, 0.1779], ["C", 0.3333, 0.1667, 0.1779], ["C", 0.5, 0.5, 0.1779], ["C", 0.6667, 0.8333, 0.1779], ["C", 0.5, 1.0, 0.1779], ["C", 0.6667, 0.3333, 0.1779], ["C", 0.8333, 0.6667, 0.1779], ["C", 0.8333, 0.1667, 0.1779], ["Si", 1.0, 0.5, 0.2191], ["Si", 0.1667, 0.8333, 0.2191], ["Si", 0.0, 0.0, 0.2191], ["Si", 0.1667, 0.3333, 0.2191], ["Si", 0.3333, 0.6667, 0.2191], ["Si", 0.3333, 0.1667, 0.2191], ["Si", 0.5, 0.5, 0.2191], ["Si", 0.6667, 0.8333, 0.2191], ["Si", 0.5, 1.0, 0.2191], ["Si", 0.6667, 0.3333, 0.2191], ["Si", 0.8333, 0.6667, 0.2191], ["Si", 0.8333, 0.1667, 0.2191], ["C", 0.1667, 0.6667, 0.2329], ["C", 0.3333, 0.0, 0.2329], ["C", 0.1667, 0.1667, 0.2329], ["C", 0.3333, 0.5, 0.2329], ["C", 0.5, 0.8333, 0.2329], ["C", 0.5, 0.3333, 0.2329], ["C", 0.6667, 0.6667, 0.2329], ["C", 0.8333, 0.0, 0.2329], ["C", 0.6667, 0.1667, 0.2329], ["C", 0.8333, 0.5, 0.2329], ["C", 0.0, 0.8333, 0.2329], ["C", 0.0, 0.3333, 0.2329], ["H", 0.1667, 0.6667, 0.2562], ["H", 0.3333, 0.0, 0.2562], ["H", 0.1667, 0.1667, 0.2562], ["H", 0.3333, 0.5, 0.2562], ["H", 0.5, 0.8333, 0.2562], ["H", 0.5, 0.3333, 0.2562], ["H", 0.6667, 0.6667, 0.2562], ["H", 0.8333, 0.0, 0.2562], ["H", 0.6667, 0.1667, 0.2562], ["H", 0.8333, 0.5, 0.2562], ["H", 0.0, 0.8333, 0.2562], ["H", 0.0, 0.3333, 0.2562], ["O", 0.924, 0.1311, 0.8062], ["Ta", 0.5238, 0.326, 0.9328], ["O", 0.344, 0.6841, 0.6298], ["O", 0.3158, 0.8269, 0.9042], ["N", 0.6883, 0.8481, 0.9642], ["O", 0.6349, 0.1185, 0.6864], ["O", 0.1481, 0.4612, 0.7964], ["O", 0.4146, 0.205, 0.6847], ["O", 0.0308, 0.0032, 0.966], ["O", 0.7864, 0.6499, 0.8266], ["N", 0.6592, 0.0877, 0.8081], ["Ta", 0.3178, 0.4461, 0.885], ["O", 0.347, 0.8008, 0.8485], ["Ta", 0.3394, 0.6268, 0.7024], ["N", 0.6321, 0.0422, 0.8675], ["N", 0.8983, 0.2574, 0.8527], ["Ta", 0.3378, 0.2075, 0.8149], ["O", 0.5305, 0.2459, 0.834], ["O", 0.7086, 0.6909, 0.7496], ["O", 0.1982, 0.6325, 0.6757], ["N", 0.1479, 0.3113, 0.9621], ["O", 0.2104, 0.2579, 0.796], ["Ta", 0.624, 0.4656, 0.8423], ["O", 0.0941, 0.6708, 0.8173], ["O", 0.4285, 0.5356, 0.7652], ["O", 0.9966, 0.6419, 0.704], ["O", 0.5042, 0.4767, 0.8694], ["Ta", 0.7986, 0.101, 0.7718], ["O", 0.4087, 0.8653, 0.6895], ["O", 0.2494, 0.5123, 0.8484], ["Hf", 0.8925, 0.7271, 0.7251], ["O", 0.4995, 0.0069, 0.9655], ["O", 0.7755, 0.4132, 0.8039], ["O", 0.8294, 0.2575, 0.9143], ["O", 0.5445, 0.2127, 0.9073], ["O", 0.9902, 0.0236, 0.632], ["O", 0.2069, 0.5204, 0.7334], ["O", 0.3458, 0.6846, 0.9632], ["O", 0.0023, 0.475, 0.9632], ["O", 0.3333, 0.1933, 0.6308], ["Hf", 0.1068, 0.0465, 0.8669], ["O", 0.7964, 0.6476, 0.6322], ["N", 0.2109, 0.2591, 0.8583], ["O", 0.9855, 0.5106, 0.6336], ["O", 0.6088, 0.8091, 0.851], ["Hf", 0.6329, 0.9389, 0.7014], ["O", 0.5764, 0.4511, 0.6722], ["O", 0.6687, 0.8084, 0.6312], ["O", 0.3373, 0.3253, 0.9169], ["O", 0.7119, 0.8882, 0.7963], ["Ta", 0.3282, 0.8219, 0.6521], ["Ta", 0.9818, 0.502, 0.6752], ["O", 0.4144, 0.734, 0.7935], ["Ta", 0.6066, 0.2663, 0.6717], ["Ta", 0.2675, 0.6544, 0.8195], ["O", 0.1485, 0.4289, 0.9072], ["Ta", 0.354, 0.3283, 0.6637], ["O", 0.6547, 0.5034, 0.9166], ["O", 0.4315, 0.645, 0.8954], ["O", 0.9992, 0.3385, 0.6803], ["O", 0.9824, 0.1382, 0.9218], ["Ta", 0.0126, 0.3391, 0.937], ["O", 0.555, 0.7412, 0.6813], ["O", 0.7902, 0.8541, 0.9136], ["Hf", 0.7, 0.6771, 0.94], ["O", 0.1611, 0.322, 0.633], ["O", 0.9117, 0.9941, 0.8546], ["O", 0.6481, 0.3013, 0.6317], ["O", 0.2144, 0.0271, 0.834], ["O", 0.8388, 0.1569, 0.9647], ["N", 0.7165, 0.955, 0.7429], ["O", 0.8625, 0.0465, 0.6887], ["O", 0.8448, 0.6768, 0.9649], ["O", 0.4102, 0.1459, 0.784], ["Ta", 0.6142, 0.2173, 0.7932], ["O", 0.0183, 0.9332, 0.73], ["O", 0.4778, 0.5003, 0.6311], ["O", 0.2021, 0.8404, 0.9636], ["O", 0.5681, 0.9192, 0.9198], ["O", 0.1474, 0.1818, 0.6805], ["Ta", 0.5916, 0.7559, 0.7649], ["O", 0.6451, 0.3257, 0.9643], ["Ta", 0.7607, 0.9884, 0.9342], ["Ta", 0.908, 0.6103, 0.8031], ["O", 0.1587, 0.0323, 0.908], ["O", 0.2366, 0.2636, 0.7373], ["O", 0.9337, 0.6673, 0.766], ["O", 0.4835, 0.4218, 0.8127], ["O", 0.4806, 0.9803, 0.6314], ["Ta", 0.3615, 0.846, 0.9427], ["O", 0.4762, 0.761, 0.7322], ["O", 0.3359, 0.1818, 0.9635], ["O", 0.9816, 0.2167, 0.7513], ["O", 0.1769, 0.836, 0.6333], ["N", 0.3429, 0.4697, 0.6869], ["Ta", 0.7525, 0.2475, 0.8765], ["O", 0.7465, 0.4191, 0.8652], ["O", 0.7194, 0.2245, 0.7591], ["O", 0.8419, 0.1707, 0.6313], ["Hf", 0.0452, 0.1203, 0.7205], ["Ta", 0.4877, 0.8406, 0.8775], ["Ta", 0.2365, 0.4042, 0.7615], ["O", 0.7928, 0.7275, 0.6881], ["Ta", 0.7516, 0.0044, 0.8368], ["O", 0.7836, 0.408, 0.687], ["Ta", 0.1571, 0.1468, 0.9391], ["Ta", 0.9829, 0.1665, 0.6567], ["O", 0.5245, 0.515, 0.964], ["Ta", 0.6559, 0.6547, 0.6588], ["Hf", 0.0822, 0.3015, 0.829]]}, "definitions": "The barrier for holes is the channel's valence edge less the insulator's, and that for electrons is the insulator's conduction edge less the channel's. By our own rule, the glass's valence edge passes over one filled level for every 20 anions, which in oxides usually puts it 0.2 to 0.7 eV under the highest, and with nitrogen can put it further. Its conduction edge passes over up to as many empty levels that are spread over fewer than ten atoms.", "run_times": ["r²SCAN and HSE06 on the channel's crystal (8 atoms): 8 s on 16 vCPUs (Intel Xeon).", "melt, quench and vibrations of the glass with PET-MAD, 6 runs (99 atoms): 874 to 940 s each on 4 vCPUs (Intel Xeon).", "r²SCAN relaxation of the glass in the DFT code, 6 runs (99 atoms): 133 to 1,050 s each on 16 vCPUs (AMD EPYC, Intel Xeon).", "levels of the glass in the DFT code, once with HSE06 and twice with dielectric-dependent PBE0, 6 runs (99 atoms): 275 to 479 s each on 16 vCPUs (AMD EPYC, Intel Xeon).", "melt and quench of the insulator on the channel with PET-MAD, 10 runs (278 atoms): 1,269 to 2,013 s each on 16 vCPUs (AMD EPYC).", "r²SCAN relaxation of the stack in the DFT code, 10 runs (374 atoms): 279 to 721 s each on 16 vCPUs (AMD EPYC, Intel Xeon)."]}